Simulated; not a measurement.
{"formula": "Ca3SeS2", "space_group": "P-3m1", "property": "point defect", "of": {"defect": "interstitial Se"}, "method": {"name": "r²SCAN supercell at one k-point, searched from several starting structures in PBEsol, corrected for its size, and set against HSE06's band edges", "program": "VASP 6.6.1, with our DFT code for the band edges and the permittivity, and pydefect 0.10.1 for the correction"}, "notes": ["Charges from +2 to −2 were calculated, in a supercell of 54 atoms whose images lie 12.2 Å apart. There, at one mean-value k-point, away from Γ, VASP relaxed 22 defect structures with PBEsol, and then, with r²SCAN, the best at each charge that the defect held. A relaxation stops, often at its first step in the second functional, once it is predicted to gain under 4 meV more in the first or 8 meV in the second, and that gain is counted. One that runs out of steps may have up to 50 meV left. The size correction (after Kumagai and Oba) uses a static permittivity of 10.9 to 11.0 by axis.", "The remaining notes are on the crystal's structure and ground state.", "The gap in r²SCAN is typically 20 to 30% too narrow, by our tests."], "caution": "Some of these results are doubtful; see the notes after them.", "values": {"host_band_gap_eV": 3.11, "stable_charges": [2, 1, 0], "transition_levels": [{"charges": "+2/+1", "above_valence_band_eV": 0.29, "below_conduction_band_eV": 2.82}, {"charges": "+1/0", "above_valence_band_eV": 0.52, "below_conduction_band_eV": 2.59}], "formation_energy_with_fermi_level_at_valence_band_top_eV": {"+2": 1.59, "+1": 1.88, "0": 2.4, "-1": 6.02, "-2": 8.97}, "formation_energy_with_fermi_level_in_mid_gap_eV": 2.4, "growth_for_these_energies": {"favours_the_defect": "most", "chemical_potentials_from_elements_at_0_K_eV": {"Se": 0.0}, "in_equilibrium_with": ["the phases into which the crystal would decompose, in its place", "elemental Se"]}, "opposite_growth": {"chemical_potentials_from_elements_at_0_K_eV": {"Se": -4.65}, "in_equilibrium_with": ["the phases into which the crystal would decompose, in its place", "elemental Ca", "solid CaSe from the Materials Project"], "adds_to_formation_energy_eV": 4.65}, "unpaired_electrons": {"+2": 0, "+1": 1, "0": 0}, "capture_of_a_carrier": {"charge_before": 1, "captures": "electron", "zero_phonon_line_eV": 2.59, "relaxation_energy_eV": 0.53, "mean_phonon_energy_meV": null, "huang_rhys_factor": null, "classical_barrier_to_nonradiative_capture_eV": null, "emission_peak_if_radiative_eV": 2.06, "emission_width_at_300_K_eV": 0.4}}, "structure": {"cell": {"a": 4.083, "c": 10.008}, "sites": [["Ca", "1a", 0, 0, 0], ["Ca", "2d", "1/3", "2/3", 0.3255], ["Se", "1b", 0, 0, 0.5], ["S", "2d", "1/3", "2/3", 0.8372]], "relaxed_in": "r²SCAN", "starting_structure": "a calculated one from the Open Quantum Materials Database"}, "ground_state": {"method": "r²SCAN", "program": "our DFT code", "energy_above_hull_meV_per_atom": 7, "magnetic_order": "none"}, "notes_on_the_results": {"notes": ["Aligned by the mean electrostatic potential, HSE06's valence-band top lies 0.34 eV below r²SCAN's, and its conduction-band bottom 0.21 eV above r²SCAN's, whose gap is 2.57 eV with the supercell's settings. Unless it is said below, a deep level stays put while those edges move, so its depth changes by that edge's shift.", "No negative state was found to be stable in the gap (though the crossing (0/−2) lies only 0.17 eV inside the conduction band).", "At a charge of 0, it has 1 S at 2.21 Å and 2 Ca at 2.66 Å, and one S atom has moved 1.1 Å away from it. At a charge of +1, with one unpaired electron and 48% of the atoms' spin on one Se, it has 2 Se at 2.51 to 2.54 Å and 2 Ca at 2.65 Å. At a charge of +2, it has 3 Se at 2.51 to 2.53 Å and 2 Ca at 2.65 to 2.96 Å, and one Ca atom has moved 0.8 Å away from it.", "At a charge of −2 it or the atoms near it can rearrange, but the best such structure that was found misses being stable by 0.35 eV where it comes nearest: it has 4 Ca at 2.61 to 2.64 Å, 3 S at 2.98 to 3.02 Å and 1 Se at 3.01 Å.", "These energies put the crystal 7 meV per atom above its competing phases of other formulas, which is within the functional's error, so it is taken as level with them, which narrows the chemical potentials' range or fixes them.", "At a charge of +1 the defect can capture an electron from the conduction-band bottom, which frees 2.59 eV. The atoms then rearrange, by 47.1 amu^½ Å in mass-weighted distance, and give 0.53 eV to phonons, so the emission peaks at 2.06 eV. Of that relaxation, 0.21 eV is the correction for the cell's size, mostly for the ions' polarisation beyond it. The motion and its forces are only those within the cell. An atom moves by 1.5 Å or more, so that distance is too long if a like site lies nearer. By the forces that set off that motion, the phonons' mean energy is 22 meV, and so the Huang–Rhys factor is 24. That makes the band 0.26 eV wide at half its height in the cold, and 0.40 eV at 300 K. The two states' parabolas cross 2.0 eV up, which is the classical barrier to capture without light. Any error in HSE06's gap passes into these energies. One pair of parabolas doesn't describe so long a move, so the phonons' energy, the Huang–Rhys factor and the barrier can't be trusted. In our tests in GaN, this method's emission peaks were 0.15 to 0.9 eV too low.", "That near the valence-band top, and at so high a charge, (+2/+1) may not lie in the gap at all, given the error of the correction for the cell's size.", "The level (+2/+1) lies inside r²SCAN's own valence band, and would leave the gap if it moved with that edge to HSE06's. The charge +1 is stable by only 0.12 eV, which is within this method's error, so it may not be stable at all. Each charge's spin was chosen at a k-point that splits degenerate levels, and in PBEsol unless another came close there, so a higher one may be the true one. Only its likeliest places were calculated, so a lower one may have been missed. Only the nearest neighbours are listed, so longer bonds may be left out. HSE06 often makes so wide a gap too narrow, by a few tenths of an eV or, in the widest, by over 2 eV, so levels may lie further from one edge or both than is given, and one just inside the true gap may be missed. The edges' error also passes into the formation energies of charged states, and of those with a shallow or localised carrier."], "on_the_method": {"known_error": "This sort of defect wasn't checked systematically, but donors' levels deeper than 0.1 eV were 0.4 eV from measured ones on average, and anion vacancies' 0.6 eV; formation energies were 0.5 eV off for Schottky and Frenkel pairs, nearly all in halides, and a like calculation of neutral oxygen vacancies was 0.8 eV off."}}, "run_times": {"this_property": ["Our DFT code, r²SCAN single point (6 atoms, 72 k-points): 5 s on 4 vCPUs (Intel Xeon).", "Our DFT code, HSE06 single point (6 atoms, 72 k-points): 17 s on 16 vCPUs (AMD EPYC).", "Our DFT code, r²SCAN single point with band energies (6 atoms, 144 k-points, bands at 4 k-points): 5 s on 4 vCPUs (Intel Xeon).", "Our DFT code, r²SCAN DFPT Γ-point phonons, permittivity and Born charges with their ground state (6 atoms, 72 k-points, further k-points of its own for the field's response): 41 s on 4 vCPUs (Intel Xeon).", "pydefect, finite-size charge corrections, 19 runs: 2 to 3 s each on 4 vCPUs, summing to 40 s.", "Its runs, timed or not, include those on the perfect crystal, and any on an element, but not those behind its hull of competing phases."]}}